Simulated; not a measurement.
{"formula": "SrRhBi", "space_group": "Pnma", "property": "relaxed structure and formation energy", "method": {"name": "r²SCAN+rVV10", "program": "dft"}, "notes": ["A learned potential took the relaxation's first steps, and DFT finished it. No distortion of lower symmetry was looked for, except any that an order of spins or orbitals brings, so the crystal may be unstable against one.", "The values with spin–orbit coupling rest on a further run, with no atom moved. All the others leave it out. In our tests on four compounds of Pb, formation energies lay 0.12 eV per atom below measured enthalpies on average without the coupling, and 0.03 below with it.", "The hull is built from a list of measured and predicted phases of these elements, in the same method. Most of those were relaxed by a learned potential and then loosely by DFT, which in a few left the potential's cell as it was.", "In our tests the cohesive energies of 22 transition metals missed by 0.4 eV per atom on average, and a compound carries its elements' errors in proportion.", "Without spin–orbit coupling, which lowers free atoms of Tl, Pb, Bi and Po, the cohesive energy is too high.", "The states at the Fermi level are averaged over about 0.1 eV.", "The formation energy is relative to fcc Sr (ferromagnetic in r²SCAN+rVV10, unlike the real metal; the moments lower that metal by about 8 meV per Sr atom), fcc Rh and rhombohedral Bi."], "values": {"formation_energy_eV_per_atom": -0.615, "energy_above_hull_meV_per_atom": 72, "cohesive_energy_eV_per_atom": 4.05, "band_gap_eV": 0.0, "states_at_fermi_level_per_eV_per_atom": 0.58, "unenhanced_sommerfeld_coefficient_mJ_per_K2_per_mol_of_atoms": 1.36, "density_g_per_cm3": 8.93, "volume_Å3_per_atom": 24.75, "magnetic_order": "none", "formation_energy_with_spin_orbit_eV_per_atom": -0.585, "band_gap_with_spin_orbit_eV": 0.0, "states_at_fermi_level_with_spin_orbit_per_eV_per_atom": 0.58, "dimensions_of_bonding": 3, "is_polar": false, "nearest_neighbours_Å": {"Rh–Bi": 2.77, "Sr–Rh": 3.2}, "neighbours": {"Sr": "6 Rh at 3.20 to 3.59 Å, 6 Bi at 3.36 to 3.46 Å and 4 Sr (2 at 3.89 and 2 at 3.99 Å)", "Rh": "4 Bi (1 at 2.77, 2 at 2.79 and 1 at 2.85 Å) and 6 Sr at 3.20 to 3.59 Å", "Bi": "4 Rh (1 at 2.77, 2 at 2.79 and 1 at 2.85 Å) and 6 Sr at 3.36 to 3.46 Å"}, "shortest_distances_of_other_pairs_Å": {"Bi–Bi": 3.92}, "lowest_mixture_of_other_formulas": [{"formula": "Sr4Bi3", "space_group": "Pbam", "share_of_atoms": 0.583, "formation_energy_eV_per_atom": -1.121, "structure_is_by_analogy": true}, {"formula": "Rh", "share_of_atoms": 0.25}, {"formula": "RhBi", "space_group": "P6_3/mmc", "share_of_atoms": 0.167, "formation_energy_eV_per_atom": -0.202, "structure_is_from": "the Materials Project"}], "energy_above_that_mixture_meV_per_atom": 72}, "structure": {"cell": {"a": 7.748, "b": 4.807, "c": 7.975}, "sites": [["Sr", "4c", 0.0178, 0.25, 0.1911], ["Rh", "4c", 0.3112, 0.25, 0.9091], ["Bi", "4c", 0.1789, 0.25, 0.586]], "relaxed_in": "r²SCAN+rVV10", "before_relaxation": {"source": "a calculated one from the Alexandria database", "space_group": "Pnma", "cell": {"a": 7.831, "b": 4.841, "c": 8.132}, "sites": [["Sr", "4c", 0.0185, 0.25, 0.1911], ["Rh", "4c", 0.3065, 0.25, 0.9071], ["Bi", "4c", 0.176, 0.25, 0.5849]]}}, "notes_on_the_results": {"notes": ["Another structure of this formula, one from Alexandria in space group P2_1/c, lies 9 meV per atom below the crystal. That structure has a formation energy of −0.624 eV per atom and 27.1 Å³ per atom, and is listed with 12 atoms in its primitive cell. On its own mesh of k-points, that structure's gap is zero in r²SCAN+rVV10.", "The Sr₄Bi₃ in the mixture lies 22 meV per atom below a measured form, which is in space group I-43d (COD 4344124).", "No lower state came from starting with parallel or opposed spins."], "on_the_method": {"known_error": "On compounds with a large volume per atom in our tests, it missed measured formation enthalpies by 0.06 eV per atom and volumes by 1.7% on average. Its competing phases and elements may have used any of our builds. Put on one zero, their energies agreed within 0.13 meV per atom in nine of ten, but about one magnetic run in fifty ended in another state."}}, "run_times": {"relaxation_and_ground_state": ["The learned potential PET-MAD, first guess at the structure, which DFT may not use (12 atoms): 12 s on 4 vCPUs (Intel Xeon).", "r²SCAN+rVV10 single point, 2 runs (12 atoms): 18 s (45 k-points, spin-polarised) and 51 s (128 k-points, light settings) on 4 vCPUs (Intel Xeon).", "r²SCAN+rVV10 single point, 9 runs: from 6 s (12 atoms, 128 k-points, spin-polarised, light settings) to 19 s (24 atoms, 64 k-points, spin-polarised, light settings) on 16 vCPUs, summing to 96 s.", "r²SCAN+rVV10 relaxation (12 atoms, 128 k-points, 5 steps): 8 s on 16 vCPUs (AMD EPYC).", "r²SCAN+rVV10 single point with band energies (12 atoms, 160 k-points, bands at 170 k-points): 11 s on 16 vCPUs (AMD EPYC).", "r²SCAN+rVV10 single point with density of states (12 atoms, 72 k-points, 576-point k-mesh for the density of states): 12 s on 16 vCPUs (AMD EPYC).", "r²SCAN+rVV10+SOC single point with density of states (12 atoms, 72 k-points, 576-point k-mesh for the density of states): 32 s on 16 vCPUs (AMD EPYC).", "Together these used 48 vCPU-minutes."]}}